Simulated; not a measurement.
{"material": "amorphous SiO₂/largely crystalline HfO₂ with an oxide layer of 75% Ga and 25% Sn", "family": "dipole layers between amorphous silica and largely crystalline hafnia", "design": {"dopant": "Ga", "codopant": "Sn", "share": 25}, "added_cations_1e14_per_cm2": {"Ga": 5.44, "Sn": 1.81}, "method": "Learned potentials made this structure. NEP89 quenched the two films, and PET-MAD relaxed them, and then, with every mass set to 25 u, melted the middle of the stack at 5000 K, held it at 3200 K for 4.5 ps, cooled it to 1400 K in 9 ps and then to 100 K, and relaxed it. r²SCAN at 500 eV (PAW, Γ point, dipole correction) then relaxed it for up to 12 steps, towards 0.12 eV/Å. Atoms tagged 0 stayed where the potentials put them, and those tagged 2 moved as one body. The undoped stacks' and crystalline oxides' values were calculated beforehand in the DFT code, with the same PAW files. A threshold shift is the vacuum step of a blank, which is the same stack with a layer of HfO₂, less this stack's.", "check_against_measurements": "This method missed its check: for six elements, differences between mean shifts were 0.32 V off, where 0.25 was allowed and predicting no change gives 0.44. That supports a large change's direction, and not its size. The other quantities are unchecked. No measured shift was compared for Ga. No measured shift was compared for Sn.", "limits": "There is no silicon channel, gate metal or fixed charge, and the layer was put at the interface by hand. The potentials have no explicit long-range electrostatics. PET-MAD's energies favour large dipoles more than r²SCAN's do, so it probably exaggerates differences between layers. The slab's free faces can set its gap. The melt's height is fixed by an assumed volume for each oxide, which the added thickness mostly repeats.", "note": "This is one small glass. Its step scatters from glass to glass by 0.6 to 1.2 V, depending on the layer, so only the mean of many is a prediction. A state's shares are as the DFT code divides it among the atoms, and another division would give other shares.", "zero_of_the_shifts": "The blank only adds HfO₂ to HfO₂, which should shift nothing, yet its vacuum step lies 0.26 ± 0.05 V from that of the stack with no layer, for an unknown cause. So the zero of these shifts is unsure by about that much, and those from the blank were mostly more negative than the measured ones.", "threshold_shift_of_all_cells_V": {"mean": 0.078, "standard_error": 0.067, "cells": 119, "mean_from_the_stack_with_no_layer": 0.344}, "r2SCAN": {"vacuum_step_hafnia_less_silica_eV": -2.052, "slab_gap_eV": 3.153, "highest_filled_state_shares": {"O": 0.95, "Si": 0.0, "Hf": 0.03, "Ga": 0.02, "Sn": 0.0}, "lowest_empty_state_shares": {"O": 0.54, "Si": 0.01, "Hf": 0.1, "Ga": 0.11, "Sn": 0.24}, "threshold_shift_V": 0.7, "largest_force_left_eV_per_angstrom": 0.113, "dopants": {"Ga": {"effective_coordination_number": 4.03, "oxygen_bond_angstrom": 1.879, "share_of_its_oxygens_on_Si": 0.3, "share_of_its_oxygens_on_Hf": 0.61}, "Sn": {"effective_coordination_number": 5.28, "oxygen_bond_angstrom": 2.054, "share_of_its_oxygens_on_Si": 0.36, "share_of_its_oxygens_on_Hf": 0.55}}, "Si_O_Si_bridges": 43, "oxygens_on_one_Si": 10, "O_O_bonds": 0}, "structure_from_the_learned_potentials": {"cell_angstrom": [10.5, 10.5, 29.0], "elements": "O O O O Si O O Si O Si O Si O O O O O Si Si O O Si Si Si O Si O O O Si O O O Si Si O O O Si O Si O O Si O Si O O Si O O O O O Si O O O O O O Si O Si Si O O O Si O O Si O O Hf O O O O O Hf O Hf Hf O O O Hf Hf O Hf Hf O O Hf Hf O O O O O O O O O Hf O O Hf Hf O O O O O O O Hf O O O Hf Hf Hf O Hf Hf O O O Hf O O O Hf O O O Hf O Hf O Hf O O Ga Ga O Ga O Sn O Ga Ga O O Sn O O O O Ga O O O", "tags": "111010101100111010101010011111110101000001110000000000011001110011110001112212122212112122222111111122121221212212112121112111222212211221112122111111111111111111111", "positions_angstrom": [[2.424, 6.186, 11.467], [7.842, 8.301, 9.891], [9.835, 2.336, 12.278], [5.884, 2.443, 5.697], [0.878, 2.257, 11.758], [0.564, 1.267, 5.612], [7.211, 1.64, 12.311], [8.22, 1.629, 8.497], [8.653, 5.905, 9.518], [3.672, 5.51, 10.664], [4.979, 0.571, 7.462], [3.121, 4.092, 7.88], [5.739, 1.041, 9.954], [0.646, 7.409, 9.983], [0.543, 7.651, 12.678], [8.508, 2.124, 5.458], [8.34, 9.364, 12.363], [9.2, 8.319, 6.074], [1.591, 8.486, 9.227], [8.0, 7.351, 5.468], [3.989, 10.274, 11.624], [5.835, 0.018, 8.715], [7.56, 8.242, 11.511], [1.862, 1.843, 8.974], [3.276, 1.653, 5.828], [4.518, 7.755, 9.225], [8.49, 1.99, 10.021], [3.152, 4.91, 9.263], [10.308, 5.446, 11.486], [0.867, 6.669, 11.427], [8.041, 4.11, 11.486], [3.111, 8.294, 9.743], [7.012, 6.582, 7.745], [8.722, 5.536, 11.101], [3.934, 6.487, 6.367], [1.411, 9.876, 10.096], [9.583, 1.3, 7.694], [5.411, 6.386, 5.672], [4.66, 1.943, 6.647], [0.157, 7.94, 5.425], [6.974, 6.236, 6.144], [1.562, 0.832, 12.173], [3.056, 1.39, 10.003], [8.395, 2.527, 11.528], [1.915, 0.639, 7.883], [9.534, 1.0, 6.09], [1.792, 3.168, 8.012], [2.84, 7.321, 5.508], [8.152, 7.243, 8.706], [7.395, 0.229, 8.309], [2.162, 9.77, 5.622], [4.149, 7.168, 7.808], [7.429, 4.682, 5.826], [3.195, 5.057, 6.592], [1.643, 8.293, 6.005], [4.338, 2.163, 12.88], [4.868, 6.561, 10.272], [9.048, 9.944, 5.823], [7.467, 2.858, 7.739], [7.992, 6.723, 11.94], [4.254, 4.38, 11.631], [2.51, 0.19, 11.026], [4.41, 3.12, 7.736], [1.981, 0.748, 6.237], [3.504, 3.554, 12.848], [0.748, 2.256, 10.113], [5.509, 8.98, 8.984], [1.918, 3.35, 12.389], [7.337, 3.072, 6.131], [9.196, 7.953, 7.677], [1.437, 8.235, 7.602], [1.489, 7.996, 13.964], [6.924, 6.374, 16.504], [0.518, 8.593, 19.944], [2.222, 0.465, 23.147], [0.47, 6.864, 23.571], [4.147, 0.593, 19.514], [2.225, 9.712, 21.563], [2.262, 0.815, 18.026], [5.723, 9.719, 21.559], [9.221, 0.466, 23.145], [5.722, 7.192, 21.76], [9.175, 9.978, 19.465], [5.722, 0.469, 23.144], [0.47, 5.837, 19.824], [7.334, 0.593, 19.699], [5.722, 1.942, 21.754], [7.42, 2.06, 18.306], [7.473, 8.306, 22.043], [7.473, 4.423, 23.516], [5.722, 5.718, 23.148], [0.474, 3.051, 22.045], [3.973, 4.422, 23.52], [0.467, 3.323, 19.859], [5.773, 7.807, 15.888], [0.426, 1.971, 18.1], [4.074, 9.329, 15.832], [9.47, 6.164, 17.864], [4.975, 7.202, 14.081], [3.672, 1.4, 16.06], [0.472, 4.421, 23.516], [9.223, 7.187, 21.75], [0.387, 0.613, 19.604], [7.475, 6.866, 23.57], [7.581, 8.555, 19.758], [7.473, 3.056, 22.042], [2.222, 7.184, 21.757], [9.591, 8.77, 17.791], [3.971, 8.304, 22.047], [9.258, 4.705, 19.397], [7.473, 9.673, 23.518], [0.471, 9.671, 23.514], [7.489, 3.301, 19.93], [2.222, 1.934, 21.756], [2.167, 8.741, 17.827], [3.871, 8.568, 19.887], [3.97, 6.864, 23.575], [5.738, 4.644, 19.483], [9.223, 1.937, 21.756], [4.252, 6.561, 16.505], [3.926, 3.314, 19.881], [2.22, 4.668, 19.415], [3.972, 3.055, 22.045], [7.833, 7.385, 17.902], [4.16, 5.821, 19.396], [2.278, 9.953, 19.513], [2.222, 5.715, 23.149], [5.722, 4.47, 21.561], [3.972, 1.614, 23.571], [3.974, 9.673, 23.52], [3.922, 2.086, 18.079], [7.471, 1.616, 23.569], [9.22, 9.715, 21.56], [2.168, 3.279, 17.908], [5.706, 9.782, 19.356], [9.223, 4.464, 21.559], [0.472, 1.612, 23.574], [7.503, 8.914, 16.398], [0.575, 7.292, 18.375], [7.385, 5.794, 19.291], [9.222, 5.717, 23.142], [5.723, 3.274, 17.957], [0.473, 8.301, 22.042], [2.224, 4.463, 21.564], [9.18, 3.245, 17.959], [5.279, 1.341, 11.618], [7.682, 0.14, 13.456], [5.87, 0.711, 17.502], [3.589, 5.994, 14.876], [2.16, 6.176, 18.018], [2.186, 10.176, 16.184], [1.93, 6.62, 14.648], [9.172, 10.136, 16.259], [5.162, 0.361, 15.756], [0.878, 8.985, 15.118], [5.851, 10.21, 14.086], [4.604, 8.884, 13.024], [0.435, 0.693, 16.395], [8.438, 0.66, 14.965], [5.988, 8.54, 11.71], [5.542, 8.226, 18.01], [3.79, 7.254, 18.209], [2.698, 8.86, 13.31], [8.95, 0.768, 17.827], [3.67, 4.32, 14.246]]}, "structure_after_r2SCAN": {"cell_angstrom": [10.5, 10.5, 29.0], "elements": "O O O O Si O O Si O Si O Si O O O O O Si Si O O Si Si Si O Si O O O Si O O O Si Si O O O Si O Si O O Si O Si O O Si O O O O O Si O O O O O O Si O Si Si O O O Si O O Si O O Hf O O O O O Hf O Hf Hf O O O Hf Hf O Hf Hf O O Hf Hf O O O O O O O O O Hf O O Hf Hf O O O O O O O Hf O O O Hf Hf Hf O Hf Hf O O O Hf O O O Hf O O O Hf O Hf O Hf O O Ga Ga O Ga O Sn O Ga Ga O O Sn O O O O Ga O O O", "tags": "111010101100111010101010011111110101000001110000000000011001110011110001112212122212112122222111111122121221212212112121112111222212211221112122111111111111111111111", "positions_angstrom": [[2.404, 6.119, 11.461], [7.854, 8.292, 9.894], [9.789, 2.306, 12.27], [5.884, 2.443, 5.697], [0.824, 2.204, 11.732], [0.564, 1.267, 5.612], [7.174, 1.593, 12.305], [8.22, 1.629, 8.497], [8.629, 5.884, 9.494], [3.67, 5.468, 10.661], [4.979, 0.571, 7.462], [3.121, 4.092, 7.88], [5.716, 1.028, 9.958], [0.649, 7.317, 9.916], [0.444, 7.524, 12.574], [8.508, 2.124, 5.458], [8.344, 9.309, 12.369], [9.2, 8.319, 6.074], [1.584, 8.44, 9.219], [8.0, 7.351, 5.468], [3.932, 10.199, 11.6], [5.835, 0.018, 8.715], [7.57, 8.191, 11.505], [1.862, 1.843, 8.974], [3.276, 1.653, 5.828], [4.513, 7.741, 9.231], [8.474, 1.957, 10.027], [3.138, 4.908, 9.256], [10.295, 5.316, 11.388], [0.839, 6.553, 11.341], [7.982, 4.071, 11.459], [3.097, 8.253, 9.76], [7.012, 6.582, 7.745], [8.7, 5.474, 11.062], [3.934, 6.487, 6.367], [1.368, 9.823, 10.08], [9.583, 1.3, 7.694], [5.411, 6.386, 5.672], [4.66, 1.943, 6.647], [0.157, 7.94, 5.425], [6.974, 6.236, 6.144], [1.496, 0.773, 12.158], [3.022, 1.368, 10.028], [8.347, 2.494, 11.526], [1.915, 0.639, 7.883], [9.534, 1.0, 6.09], [1.792, 3.168, 8.012], [2.84, 7.321, 5.508], [8.152, 7.243, 8.706], [7.395, 0.229, 8.309], [2.162, 9.77, 5.622], [4.149, 7.168, 7.808], [7.429, 4.682, 5.826], [3.195, 5.057, 6.592], [1.643, 8.293, 6.005], [4.283, 2.072, 12.858], [4.854, 6.535, 10.28], [9.048, 9.944, 5.823], [7.467, 2.858, 7.739], [8.02, 6.674, 11.925], [4.227, 4.309, 11.611], [2.455, 0.142, 11.012], [4.41, 3.12, 7.736], [1.981, 0.748, 6.237], [3.458, 3.458, 12.797], [0.714, 2.218, 10.09], [5.492, 8.98, 8.997], [1.877, 3.288, 12.339], [7.337, 3.072, 6.131], [9.196, 7.953, 7.677], [1.437, 8.235, 7.602], [1.391, 7.855, 13.846], [6.853, 6.105, 16.311], [0.459, 8.263, 19.779], [2.159, 0.127, 22.976], [0.406, 6.526, 23.4], [4.085, 0.26, 19.34], [2.162, 9.374, 21.392], [2.194, 0.546, 17.894], [5.66, 9.381, 21.388], [9.158, 0.128, 22.974], [5.659, 6.854, 21.589], [9.12, 9.664, 19.308], [5.659, 0.131, 22.972], [0.404, 5.52, 19.643], [7.272, 0.288, 19.52], [5.659, 1.604, 21.582], [7.368, 1.755, 18.106], [7.41, 7.968, 21.872], [7.41, 4.086, 23.345], [5.659, 5.381, 22.977], [0.411, 2.714, 21.874], [3.91, 4.085, 23.349], [0.399, 3.009, 19.702], [5.727, 7.582, 15.736], [0.359, 1.684, 17.962], [4.014, 9.111, 15.688], [9.407, 5.86, 17.692], [4.879, 7.035, 13.935], [3.56, 1.164, 15.914], [0.409, 4.084, 23.345], [9.16, 6.849, 21.579], [0.331, 0.294, 19.457], [7.412, 6.528, 23.399], [7.534, 8.241, 19.593], [7.41, 2.718, 21.871], [2.159, 6.847, 21.586], [9.54, 8.481, 17.622], [3.908, 7.966, 21.876], [9.191, 4.399, 19.222], [7.41, 9.336, 23.347], [0.408, 9.333, 23.343], [7.426, 2.975, 19.754], [2.159, 1.597, 21.584], [2.066, 8.488, 17.639], [3.787, 8.226, 19.701], [3.907, 6.526, 23.404], [5.691, 4.318, 19.318], [9.16, 1.6, 21.584], [4.196, 6.359, 16.382], [3.867, 2.991, 19.724], [2.164, 4.372, 19.256], [3.909, 2.717, 21.874], [7.779, 7.074, 17.713], [4.119, 5.494, 19.246], [2.201, 9.653, 19.345], [2.159, 5.377, 22.977], [5.659, 4.132, 21.39], [3.909, 1.277, 23.4], [3.911, 9.335, 23.349], [3.855, 1.8, 17.939], [7.408, 1.278, 23.398], [9.157, 9.377, 21.389], [2.109, 3.006, 17.762], [5.665, 9.494, 19.195], [9.16, 4.126, 21.388], [0.409, 1.275, 23.403], [7.474, 8.639, 16.217], [0.514, 6.987, 18.194], [7.316, 5.483, 19.106], [9.159, 5.38, 22.971], [5.654, 2.973, 17.788], [0.41, 7.963, 21.871], [2.162, 4.126, 21.393], [9.116, 2.959, 17.788], [5.227, 1.253, 11.615], [7.624, 0.08, 13.414], [5.809, 0.421, 17.337], [3.488, 5.864, 14.763], [2.13, 5.905, 17.89], [2.116, 9.939, 16.039], [1.835, 6.499, 14.566], [9.137, 9.87, 16.109], [5.071, 0.164, 15.606], [0.744, 8.821, 14.992], [5.773, 10.109, 13.958], [4.526, 8.748, 12.923], [0.381, 0.473, 16.244], [8.326, 0.528, 14.972], [5.995, 8.472, 11.692], [5.522, 7.945, 17.861], [3.758, 6.97, 18.1], [2.611, 8.733, 13.218], [8.924, 0.474, 17.707], [3.595, 4.182, 14.211]]}, "run_times": ["melt and quench of 2 cells with the learned potential PET-MAD, 64 runs (165 atoms): 4,170 to 7,216 s each on 4 vCPUs (AMD EPYC).", "r²SCAN relaxation, 128 runs (165 atoms): 129 to 1,462 s each on 16 vCPUs (AMD EPYC, Intel Xeon).", "HSE06 single point, 4 runs (165 atoms): 573 to 1,313 s each on 16 vCPUs (AMD EPYC, Intel Xeon)."]}